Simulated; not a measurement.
{"formula": "Zr2Ti3Co2", "space_group": "C2/m", "property": "optical response and colour of a metal", "method": {"name": "r²SCAN", "program": "dft", "known_error": "In our tests on 21 metals, its reflectance near 633 nm missed the measured one by 4 percentage points in the median, but by 19 to 28 in copper, TiN and AuAl₂, and in an earlier test by 38 in VN."}, "notes": ["The spectrum is that of independent particles, without local fields or spin–orbit coupling. The free electrons' damping isn't calculated, but taken as 0.1 eV. The transitions between bands are smeared by 0.1 eV, and their lifetimes, which would smooth peaks and dips, are left out.", "A reflectance is a flat surface's at normal incidence, and the colour is that of its mirror reflection in daylight. They and ε are means over polarisations. The film is free-standing and has that mean ε, and the sunlight is AM1.5G. The sphere is far smaller than the wavelength, and a value for a range is a mean over photon energy.", "The lowest plasmon is taken as the first energy at which ε₁ rises through zero with an ε₂ under 2, or under 5 if that zero is sharp. The strongest peak of energy loss can lie far higher. Over 8 eV ε₁ often grazes zero, so the plasmon can be many eV wide, and another zero could have counted. Its energy hasn't been tested against measurement.", "The remaining notes are on the crystal's structure and ground state.", "r²SCAN puts the magnetic metals Cr, Fe and Co too low in energy beside many of their compounds, so one that has been made can seem unstable, most of all where that element is among its competing phases."], "caution": "The crystal's structure or ground state is in some doubt; see the notes after the results.", "values": {"unscreened_plasma_energy_of_free_electrons_eV": 2.96, "least_unscreened_plasma_energy_over_polarisations_eV": 2.49, "polarisation_of_plasmon_and_onset": "in the direction in which the crystal conducts best", "lowest_plasmon_eV": 16.16, "interband_onset_eV": null, "reflectance_percent": {"450 nm": 56, "550 nm": 56, "633 nm": 57, "650 nm": 59}, "permittivity_at_633_nm": {"ε1": -0.5, "ε2": 25}, "interband_ε2": {"0.5 eV": 74, "0.75 eV": 48, "1 eV": 40, "1.25 eV": 36, "1.5 eV": 32, "2 eV": 24, "3 eV": 20, "5 eV": 8.6}, "plasmonic_quality_−ε1/ε2_at_633_nm": 0.02, "colour_CIELAB": {"L*": 80, "a*": 1, "b*": 0, "C*": 1}, "sunlight_absorbed_by_an_opaque_piece_percent": 40, "daylight_through_a_10_nm_film_percent": 18, "width_of_hyperbolic_range_eV": 0.0, "absorption_of_a_small_sphere_in_water_um2_per_um3": {"400 to 700 nm": 11, "700 to 1350 nm": 4.0}, "mean_interband_ε2_from_800_to_2500_nm": 43}, "structure": {"cell": {"a": 10.333, "b": 3.827, "c": 6.74, "beta": 118.8}, "sites": [["Zr", "4i", 0.3576, 0, 0.2086], ["Ti", "2a", 0, 0, 0], ["Ti", "4i", 0.129, 0, 0.4515], ["Co", "4i", 0.3587, 0, 0.7849]], "relaxed_in": "r²SCAN", "starting_structure": "a calculated one from the Alexandria database"}, "ground_state": {"method": "r²SCAN", "program": "dft", "energy_above_hull_meV_per_atom": 106, "magnetic_order": "none"}, "notes_on_the_results": {"notes": ["The free electrons' plasma energy is 2.96 eV (3.2 along b, 3.1 nearly perpendicular to the ab plane and 2.5 at 3° from a). The plasmon is given for light polarised in the direction in which the crystal conducts best. That polarisation's ε₁ first rises through zero at 0.72 eV, but with an ε₂ of 39 that is too damped to count as a plasmon. The lowest zero that is sharp, or has little loss, is the plasmon at 16.16 eV.", "For light polarised in the direction in which the crystal conducts best, the ε₂ of the transitions between bands is already over 1 at 0.3 eV, the lowest energy that is looked at, so no onset is given. A clear window, in which it stays under 1 just above the plasmon, is looked for only where the plasmon lies under 5 eV.", "At 633 nm, by axis, ε is −3.2 + 25i at 58° from c, −0.07 + 30i along b and 1.8 + 20i at 29° from a. Depending on the polarisation, the reflectance runs from 52 to 60%, a contrast of 8 points.", "The absorption of a small sphere of it in water has no strong, clear peak between 0.5 and 5 eV, but rises to 61 μm² per μm³ by 5 eV. The sphere's plasmon needs ε₁ near −3.5 and a small ε₂.", "From 0.38 eV to 1.19 eV, ε₁ is negative for one polarisation and positive for another, and that is the widest of several such stretches. But to count as hyperbolic it has to be larger in size than ε₂ in both, and no such range is 0.05 eV wide. Within that stretch it comes nearest at 0.80 eV, where ε is −14 + 54i along c and 13 + 53i perpendicular to the bc plane.", "The remaining notes are on the crystal's structure and ground state.", "Started from a learned potential's guess instead, DFT relaxes the crystal into another form, with space group C2/m and 16.75 Å³ per atom, which is 46 meV per atom lower, and which the energy above the hull doesn't count."]}, "run_times": {"this_property": ["r²SCAN single point with independent-particle optics (7 atoms, 525 k-points, 119 bands, k·p interpolation between the k-points): 2.6 min on 4 vCPUs (AMD EPYC)."]}}